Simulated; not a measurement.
{"formula": "Nb2PS10", "space_group": "P2_12_12", "property": "orbital make-up of the electronic states", "method": {"name": "r²SCAN+rVV10, with Löwdin's projections of the states", "program": "our DFT code", "known_error": "In our tests on 61 crystals, our DFT code and VASP agreed within 0.05 eV on a centre and 1 point on a share nine times in ten, but another choice of orbitals often changes a share by 10 to 60% of itself, and typically moves a centre by 0.1 eV, or by 0.3 for an early metal's d and 0.7 for a metal's p."}, "notes": ["Our DFT code projects the states on free atoms' orbitals, made orthogonal by Löwdin's method, and our own script averages over energy, so counts and shares are approximate.", "A shell's centre is the mean energy of the middle 80% of its filled states, over all its element's atoms, and its marks are the means around their 10% and 90% points. Its count includes its share of the bonds, so a formally empty shell has one too.", "Energies are from the valence-band top, and states are counted down to −17 eV. A shell may have gaps between its marks, so its centre is a mean and needn't be a level. Weight in a distant band can pull a mark far out, and the centre too.", "The shares of the highest filled and the lowest empty state are means over any states that are degenerate with them. Those within 0.3 eV can differ, since a flatter band nearby can outweigh that state.", "The rest of the states lies in shells that aren't named, such as most elements' outer s, or in no orbital, as between the atoms. Most metals' empty p shells aren't projected on, so their neighbours' counts and shares take in part of that weight.", "The remaining notes are on the crystal's structure and ground state.", "The gap in r²SCAN+rVV10 is typically 20 to 30% too narrow, by our tests."], "structure": {"cell": {"a": 12.991, "b": 13.84, "c": 7.195}, "sites": [["Nb", "4c", 0.0827, 0.2457, 0.4394], ["Nb", "4c", 0.2093, 0.748, 0.4314], ["P", "4c", 0.0571, 0.6539, 0.1226], ["S", "4c", 0.0601, 0.6187, 0.3997], ["S", "4c", 0.0663, 0.8128, 0.6464], ["S", "4c", 0.0655, 0.8765, 0.3901], ["S", "4c", 0.0716, 0.5327, 0.9455], ["S", "4c", 0.0736, 0.2718, 0.0804], ["S", "4c", 0.1508, 0.357, 0.6815], ["S", "4c", 0.1704, 0.1074, 0.596], ["S", "4c", 0.1902, 0.7238, 0.0713], ["S", "4c", 0.2001, 0.3869, 0.4196], ["S", "4c", 0.2211, 0.1325, 0.3328]], "relaxed_in": "r²SCAN+rVV10", "starting_structure": "a measured one from the Crystallography Open Database"}, "values": {"filled_shells": {"Nb 4d": {"electrons_per_atom": 4.0, "centre_eV": -3.17, "lower_mark_eV": null, "upper_mark_eV": -0.2}, "P 3p": {"electrons_per_atom": 2.8, "centre_eV": null, "lower_mark_eV": null, "upper_mark_eV": -4.3}, "S 3p": {"electrons_per_atom": 4.3, "centre_eV": -3.76, "lower_mark_eV": -7.2, "upper_mark_eV": -1.4}}, "shares_within_0.3_eV_of_the_valence_band_top_percent": {"Nb 4d": 71, "S 3p": 25, "the rest": 4}, "shares_within_0.3_eV_of_the_conduction_band_bottom_percent": {"S 3p": 48, "Nb 4d": 34, "P 3p": 4, "the rest": 14}, "shares_of_the_highest_filled_state_percent": {"Nb 4d": 68, "S 3p": 29, "the rest": 4}, "shares_of_the_lowest_empty_state_percent": {"S 3p": 45, "Nb 4d": 32, "P 3p": 4, "the rest": 19}}, "ground_state": {"method": "r²SCAN+rVV10", "program": "our DFT code", "energy_above_hull_meV_per_atom": 0, "magnetic_order": "none"}, "notes_on_the_results": {"notes": ["Part of P 3p lies far down, among the s bands, which pull its lower mark down to −14.0 eV, and can pull its centre too, which comes out at −8.55 eV, so neither is given as a value.", "Part of Nb 4d lies far down, among the s bands, which pull its lower mark down to −9.9 eV, so that isn't given as a value."]}, "run_times": {"this_property": ["Our DFT code, r²SCAN+rVV10 single point with density of states (52 atoms, 36 k-points, 160-point k-mesh for the density of states): 6.1 min on 16 vCPUs (AMD EPYC)."]}}